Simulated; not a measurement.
{"formula": "Ba2LuOsO6", "space_group": "Fm-3m", "property": "magnetic ground state among collinear orders", "method": {"name": "r²SCAN", "program": "dft", "known_error": "On insulators without a U in our tests, it told rightly whether a magnet has a net moment or is an antiferromagnet in 124 of 135, missed measured ordered moments by 0.4 μB on average, and gave an order to 9 of 22 that really have none. Its competing phases and elements may have used any of our builds. Put on one zero, their energies agreed within 0.13 meV per atom in nine of ten, but about one magnetic run in fifty ended in another state."}, "notes": ["The moments are spins alone, and a site's is that within a sphere whose radius is about 0.4 of its atom's shortest bond. That holds only a third to three quarters of a 4d or 5d ion's spin.", "The values with spin–orbit coupling rest on a further run, with no atom moved and the spins started along c. All the others leave it out.", "The magnetic orders were compared without spin–orbit coupling, which is strong on Os, and can change which is lowest."], "caution": "Some of these results are doubtful; see the notes after them.", "structure": {"cell": {"a": 8.3}, "sites": [["Ba", "8c", 0.25, 0.25, 0.25], ["Lu", "4a", 0, 0, 0], ["Os", "4b", 0.5, 0.5, 0.5], ["O", "24e", 0.2629, 0, 0]], "relaxed_in": "r²SCAN", "starting_structure": "a calculated one from the Alexandria database"}, "values": {"magnetic_order": "antiferromagnetic", "kind_of_order_is_decided_in_this_method": true, "net_moment_μB_per_formula_unit": 0.0, "site_moments_μB": {"Os": [1.33, -1.33], "O": [0.11, -0.11]}, "with_spin_orbit": {"sizes_of_spin_moments_μB": {"Os": 1.28}}, "without_it_on_the_same_k_points": {"sizes_of_spin_moments_μB": {"Os": 1.33}}, "list_of_orders": [{"order": "the ground state's order (spins opposed in 2/3 of the Os–Os pairs at 5.87 Å)", "energy_meV_per_magnetic_atom": -69}, {"order": "spins opposed in half of the Os–Os pairs at 5.87 Å", "energy_meV_per_magnetic_atom": -55}, {"order": "parallel spins", "energy_meV_per_magnetic_atom": 0}, {"order": "no moments", "energy_meV_per_magnetic_atom": 741}]}, "ground_state": {"method": "r²SCAN", "program": "dft", "energy_above_hull_meV_per_atom": 0}, "notes_on_the_results": {"notes": ["By their coarse meshes of k-points, the list's energies can be several meV off.", "Spins are opposed in 2/3 of the Os–Os pairs at 5.87 Å and in none at 8.30 Å. The spins form alternating (100) layers, 4.2 Å apart.", "This is the lowest state found from four collinear starts. The list's distances and energies, per Os, are from rougher runs with fewer k-points, on the structure relaxed from parallel spins. With the two compared states relaxed and with the full k-points, this state lies 70 meV per Os below parallel spins. In the list, the state at +741 is a metal.", "Without a U, the gap in r²SCAN of a compound with moments on an open d shell can be several times too narrow."]}}